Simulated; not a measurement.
{"formula": "LaSeF", "space_group": "P6_3/mmc", "property": "spin–orbit splittings at the band edges", "method": {"name": "r²SCAN with spin–orbit coupling", "program": "dft", "known_error": "In our tests on 11 semiconductors with no atom heavier than tellurium, r²SCAN's split-off energies were typically 5% under the measured ones (in Carrier and Wei, arXiv:cond-mat/0403409), while its gaps are usually too narrow, and its spin splittings have had only one test against measurement (Sakano et al., arXiv:1205.3005)."}, "notes": ["The bands, and so the gap, were made self-consistent with spin–orbit coupling, with no atom moved.", "The crystal has an inversion, which with time reversal keeps every level twofold, so no band's spins are split.", "The remaining notes are on the crystal's structure and ground state.", "The gap in r²SCAN is typically 20 to 30% too narrow, by our tests."], "caution": "The crystal's structure or ground state is in some doubt; see the notes after the results.", "structure": {"cell": {"a": 4.223, "c": 8.246}, "sites": [["La", "2c", "1/3", "2/3", 0.25], ["Se", "2a", 0, 0, 0], ["F", "2d", "1/3", "2/3", 0.75]], "relaxed_in": "r²SCAN", "starting_structure": "a calculated one from the Materials Project"}, "values": {"r²SCAN_gap_without_the_coupling_eV": 2.14, "r²SCAN_gap_with_the_coupling_eV": 2.0, "valence_top_at": "Γ", "conduction_bottom_at": "Γ", "valence_split_off_energy_eV": 0.44, "valence_spin_splitting_meV": 0, "valence_spin_splitting_coefficient_α_eV_Å": 0, "conduction_spin_splitting_meV": 0, "conduction_spin_splitting_coefficient_α_eV_Å": 0}, "measured": ["Measured: band gap 2.81 eV (powder, diffuse reflectance)."], "ground_state": {"method": "r²SCAN", "program": "dft", "energy_above_hull_meV_per_atom": 0, "magnetic_order": "none"}, "notes_on_the_results": {"notes": ["Without the coupling, the valence edge at Γ has three levels within 3.0 meV. With it, the second pair of levels there lies 7.9 meV lower than the first, and the third 442 meV lower. That fits one threefold level which the crystal field has split, with a split-off energy of 438 meV, though the levels' orbitals weren't examined.", "Without the coupling, the conduction edge isn't a threefold level that lies clear of the other bands, so it gets no split-off energy.", "The remaining notes are on the crystal's structure and ground state.", "Only estimates put some other structures of this formula higher, so one may still be lower. They rest partly on a stored DFT result in the DFT code's r²SCAN+D4, shifted by a fit to the scale of the DFT code's r²SCAN, and partly on structures that a learned potential relaxed, and DFT didn't."]}, "run_times": {"this_property": ["r²SCAN+SOC single point with band energies (6 atoms, 108 k-points, with a search for the band edges): 10 s on 16 vCPUs (AMD EPYC)."]}}